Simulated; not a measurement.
{"formula": "Li7Ge2", "space_group": "Cmmm", "property": "Seebeck coefficient against doping and temperature", "of": {"carriers": "electrons"}, "method": {"name": "Boltzmann equation at a constant relaxation time, on HSE06's bands with spin–orbit coupling, as our own script fitted them to its levels and r²SCAN's", "program": "The DFT code and BoltzTraP2 26.3.1", "known_error": "In our tests on five undoped semimetals at 300 K, it had the wrong sign in two, and missed the measured coefficients by 8 to 79 μV/K, while it gave another, Fe₂VAl, a false gap of about 1 eV. In later tests with the DFT code on ScAs and WSi₂, whose bands overlap by over 1 eV, it had the right signs, and missed their small coefficients by up to 7 μV/K. Our only test on a doped crystal whose bands overlap by over 0.1 eV in r²SCAN was Cu₃SbSe₄, which is really a semiconductor, and there it missed measured coefficients by up to 370 μV/K."}, "notes": ["Each mass is that of one parabolic band with as many electrons and the same conductivity or Seebeck coefficient. Those are of the electrons alone, and count the undoped crystal's own among them.", "The values without an axis are for grains of all orientations side by side.", "While one sign of carrier conducts, the coefficient depends on how the relaxation time changes with energy, and not on its length. The second set of values has scattering in proportion to the density of states, which in doped crystals missed measurements by more, nearly always falling short, and sometimes had the wrong sign. Among undoped semimetals it had the measured sign in CoSi, NbP, NbAs, TaAs and ScAs, but on r²SCAN's bands not in Fe₂VAl.", "Doping only moves the Fermi level in the static crystal's bands, which is crude at 10²¹ per cm³. Phonon drag and polarons are left out, and whether the crystal can be so doped or so heated isn't calculated.", "The remaining notes are on the crystal's structure and ground state.", "A real form can lie above another if it is made at high pressure or temperature. DFT can also misrank two forms, as r²SCAN puts rutile above anatase, and hcp Co above bcc."], "caution": "Some of these results are doubtful; see the notes after them.", "values": {"net_doping_per_cm3": [1e+18, 1e+19, 1e+20, 1e+21], "seebeck_coefficient_microvolt_per_K": {"300 K": [-3, -3, -3, -1], "600 K": [-6, -6, -5, -1], "900 K": [-8, -8, -7, -1]}, "seebeck_coefficient_with_scattering_by_density_of_states_microvolt_per_K": {"300 K": [2, 2, 3, 15], "600 K": [6, 6, 7, 16], "900 K": [8, 8, 9, 14]}, "seebeck_coefficient_by_axis_microvolt_per_K": {"a": {"300 K": [-10, -10, -10, -8], "600 K": [-21, -21, -20, -13], "900 K": [-29, -29, -28, -17]}, "b": {"300 K": [-13, -13, -13, -16], "600 K": [-23, -23, -24, -29], "900 K": [-29, -30, -31, -39]}, "c": {"300 K": [0, 0, 1, 4], "600 K": [0, 1, 1, 7], "900 K": [1, 1, 2, 9]}}, "conductivity_over_relaxation_time_1e18_per_ohm_m_s": {"300 K": [140, 140, 140, 140], "600 K": [140, 140, 140, 140], "900 K": [140, 140, 140, 140]}, "conductivity_over_relaxation_time_by_axis_1e18_per_ohm_m_s": {"a": {"300 K": [98, 98, 100, 120], "600 K": [97, 97, 99, 110], "900 K": [95, 95, 97, 110]}, "b": {"300 K": [26, 26, 27, 33], "600 K": [26, 26, 27, 34], "900 K": [27, 27, 28, 34]}, "c": {"300 K": [290, 290, 290, 280], "600 K": [290, 290, 290, 280], "900 K": [290, 290, 290, 280]}}, "undoped_seebeck_coefficient_microvolt_per_K": {"300 K": -3, "600 K": -6, "900 K": -8}, "undoped_seebeck_coefficient_with_scattering_by_density_of_states_microvolt_per_K": {"300 K": 2, "600 K": 6, "900 K": 8}, "undoped_seebeck_coefficient_by_axis_microvolt_per_K": {"a": {"300 K": -10, "600 K": -21, "900 K": -29}, "b": {"300 K": -13, "600 K": -23, "900 K": -29}, "c": {"300 K": 0, "600 K": 0, "900 K": 1}}, "undoped_conductivity_over_relaxation_time_1e18_per_ohm_m_s": {"300 K": 140, "600 K": 140, "900 K": 140}, "undoped_conductivity_over_relaxation_time_by_axis_1e18_per_ohm_m_s": {"a": {"300 K": 98, "600 K": 97, "900 K": 95}, "b": {"300 K": 26, "600 K": 26, "900 K": 27}, "c": {"300 K": 290, "600 K": 290, "900 K": 290}}, "undoped_carriers_of_each_sign_per_cm3": {"300 K": 1.4e+21, "600 K": 1.4e+21, "900 K": 1.4e+21}, "fermi_level_above_the_conduction_band_bottom_eV": {"300 K": [0.67, 0.67, 0.68, 0.81], "600 K": [0.66, 0.66, 0.68, 0.81], "900 K": [0.66, 0.66, 0.67, 0.8]}, "conductivity_mass_in_electron_masses": {"300 K": [0.76, 0.76, 0.77, 0.9], "600 K": [0.77, 0.77, 0.78, 0.91], "900 K": [0.78, 0.78, 0.8, 0.93]}, "seebeck_mass_in_electron_masses": {"300 K": [0.55, 0.55, 0.53, 0.6], "600 K": [0.56, 0.56, 0.55, 0.55], "900 K": [0.55, 0.55, 0.55, 0.53]}, "highest_power_factor_over_relaxation_time_1e10_W_per_m_K2_s": {"300 K": 0.15, "600 K": 0.49, "900 K": 0.84}, "doping_at_that_power_factor_per_cm3": {"300 K": 1e+17, "600 K": 1e+17, "900 K": 1e+17}, "seebeck_coefficient_at_that_power_factor_microvolt_per_K": {"300 K": -3, "600 K": -6, "900 K": -8}, "overlap_of_these_bands_eV": 1.53}, "structure": {"cell": {"a": 9.16, "b": 13.179, "c": 4.477}, "sites": [["Li", "2a", 0, 0, 0], ["Li", "2c", 0.5, 0, 0.5], ["Li", "4g", 0.3399, 0, 0], ["Li", "4j", 0, 0.1722, 0.5], ["Li", "8p", 0.1831, 0.161, 0], ["Li", "8q", 0.1574, 0.3423, 0.5], ["Ge", "4h", 0.154, 0, 0.5], ["Ge", "4i", 0, 0.3204, 0]], "relaxed_in": "r²SCAN", "starting_structure": "a calculated one from the Materials Project"}, "ground_state": {"method": "r²SCAN", "program": "dft", "energy_above_hull_meV_per_atom": 19, "magnetic_order": "none"}, "notes_on_the_results": {"notes": ["The bands are r²SCAN's, corrected by a fit to HSE06's own levels at 52 k-points. Near the edges the fit misses a point that is left out of it by about 2 meV, on average.", "The bands have an overlap of 1.53 eV, against an overlap of 1.44 eV in r²SCAN with spin–orbit coupling. A narrow gap or an overlap can change much with the method, and these results with it. HSE06 was made self-consistent on a thin k-mesh, which can widen a narrow gap by about 0.05 eV.", "Within 0.3 eV of their bottom, the conduction bands have minima at a point near k = (0.42, 0, 0.5) (2 valleys). Here k is in the reciprocal axes of the conventional cell. Valleys with a barrier of under 15 meV between them count as one.", "BoltzTraP2 interpolated the bands from 709 k-points that symmetry leaves distinct, and misses further points in and around the overlap by about 3 meV.", "If the real crystal has a gap, even HSE06 may leave it too narrow or closed, since the structure was relaxed without one, which can move the bonds that set it.", "The undoped crystal's own electrons and holes change the coefficient by 10 μV/K or more up to 10²¹ per cm³ at 300 K, up to 10²¹ at 600 K and up to 10²¹ at 900 K, and the second set's often at heavier doping and lower temperature too. Those values hang on the overlap, and on giving electrons and holes the same relaxation time.", "The undoped values hang on the overlap, and the coefficient above all on the assumption that electrons and holes have the same relaxation time. At 300, 600 and 900 K the two sets disagree even in its sign, so the bands alone don't settle it.", "The highest power factor is sought among the dopings of 10¹⁷ to 10²¹ per cm³ that give the coefficient the carriers' own sign, and leave the Fermi level within 0.5 eV of the overlap. At 300, 600 and 900 K it is still rising at one of those limits. At 300, 600 and 900 K its coefficient is under 100 μV/K in size, so the carriers' own conduction of heat would leave a poor thermoelectric.", "The remaining notes are on the crystal's structure and ground state.", "Another structure of this formula, one built by analogy with a form of Li₇Pb₂, in space group P-3m1, lies 9 meV per atom below the crystal."]}, "run_times": {"this_property": ["r²SCAN+SOC single point with band energies, 10 runs (18 atoms, 225 k-points): from 18 s (bands at 33 k-points) to 44 s (bands at 131 k-points) on 16 vCPUs (AMD EPYC), summing to 5.4 min.", "Gaussian-process model of a hybrid's correction to the bands, 3 runs: 1 s each on 4 vCPUs (Intel Xeon), summing to 3 s.", "HSE06+SOC single point with band energies, 2 runs (18 atoms, 12 k-points, light settings): 88 s (bands at 20 k-points) and 1.8 min (bands at 26 k-points) on 16 vCPUs (AMD EPYC).", "BoltzTraP2, band interpolation and Boltzmann transport (18 atoms, 11 bands, 709 irreducible k-points): 15 s on 4 vCPUs (Intel Xeon).", "BoltzTraP2, band interpolation and search for valleys (18 atoms, 11 bands, 709 irreducible k-points): 11 s on 4 vCPUs (Intel Xeon).", "Together these used 2.3 vCPU-hours."]}}